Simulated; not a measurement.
{"material": "amorphous C₆₂N₁₆Si₁₄H₈ at 2.370 g/cm³", "nominal_atomic_percent": {"C": 62.0, "H": 8.0, "N": 16.0, "Si": 14.0}, "how_its_cells_were_made": "Learned potentials (NEPs) cooled 6 melts of about 107 atoms (starting temperature 4000 K) at 35 K/ps, at the stated density. Of several coolings of each, the amorphous one of lowest energy was annealed by the learned potential PET-MAD. The amorphous ones were 5 from NEP89. VASP, in r²SCAN+rVV10 without spin, then relaxed each glass's atoms at 0 K. Springs hindered gas molecules from forming while it was hot. The density is an input. So fast a quench leaves far more dangling bonds than a real film has, and the composition may really crystallise or unmix.", "remarks": ["Some of these results are doubtful; see the notes after them."], "cell": "Number 3 of 5. One cell's values scatter about the glass's.", "atoms_in_the_cell": {"C": 66, "H": 9, "N": 17, "Si": 15}, "structure": {"method": "A learned potential's quench, last relaxed in r²SCAN+rVV10 by our DFT code.", "cubic_cell_side_angstrom": 10.079, "positions_angstrom": {"C": [[4.6, 4.39, 2.46], [5.05, 5.62, 3.07], [2.28, 3.66, 1.34], [4.68, 0.86, 3.17], [7.11, 4.55, 3.9], [5.25, 0.94, 4.53], [3.3, 4.47, 1.75], [4.79, 4.58, 8.3], [4.95, 1.86, 2.2], [7.98, 2.91, 9.59], [8.03, 7.91, 9.6], [8.14, 0.42, 9.67], [9.23, 4.88, 7.2], [1.69, 0.41, 9.82], [8.36, 4.63, 6.09], [5.44, 3.25, 2.58], [9.04, 1.84, 6.45], [4.92, 6.94, 5.45], [1.52, 1.56, 2.64], [7.34, 7.19, 5.84], [8.34, 4.67, 4.75], [6.75, 3.44, 3.11], [9.04, 1.76, 5.1], [1.73, 0.19, 8.44], [8.35, 9.19, 0.26], [6.19, 5.64, 3.96], [5.85, 5.58, 8.64], [8.82, 9.12, 6.24], [4.55, 1.66, 0.83], [1.9, 2.25, 1.53], [6.24, 6.61, 5.02], [0.01, 5.74, 8.11], [7.7, 2.98, 8.2], [0.93, 0.68, 7.41], [7.95, 1.56, 1.78], [4.12, 6.75, 3.14], [4.68, 3.47, 9.04], [3.87, 7.11, 4.46], [8.31, 0.27, 2.29], [0.16, 1.83, 7.39], [7.78, 1.66, 7.36], [8.1, 0.4, 8.27], [7.82, 8.02, 8.11], [6.99, 5.62, 7.89], [8.28, 9.25, 7.54], [7.41, 6.96, 7.29], [6.51, 1.34, 5.02], [5.08, 9.99, 7.96], [0.45, 2.92, 8.3], [1.57, 1.73, 0.19], [7.76, 4.38, 7.47], [6.56, 1.29, 6.47], [4.7, 2.55, 9.9], [1.38, 4.07, 0.21], [8.01, 1.68, 0.32], [8.64, 8.1, 2.72], [7.79, 1.41, 4.24], [8.13, 0.07, 3.63], [0.38, 4.27, 7.7], [1.17, 2.84, 9.5], [4.46, 0.47, 5.71], [8.19, 8.22, 5.33], [7.62, 2.28, 2.96], [8.3, 8.75, 3.94], [5.38, 0.69, 6.88], [8.56, 9.14, 1.63]], "H": [[3.18, 5.48, 1.35], [1.77, 4.91, 9.71], [3.52, 1.01, 5.83], [2.73, 3.01, 6.88], [9.05, 3.26, 2.71], [4.03, 0.73, 0.62], [2.28, 9.38, 8.13], [7.83, 4.89, 9.86], [4.18, 9.49, 5.61]], "N": [[4.63, 9.11, 8.6], [1.05, 3.5, 4.89], [1.38, 7.95, 6.33], [0.83, 6.29, 3.94], [9.94, 6.24, 1.15], [2.84, 6.62, 8.48], [3.28, 8.15, 0.58], [1.28, 8.56, 2.2], [4.63, 7.12, 6.74], [5.44, 6.64, 9.49], [0.77, 7.98, 9.33], [2.52, 5.46, 6.09], [9.82, 3.94, 2.59], [8.31, 4.1, 0.21], [3.73, 9.82, 2.88], [5.8, 8.41, 1.58], [1.27, 0.17, 4.67]], "Si": [[9.62, 6.84, 9.67], [2.08, 6.85, 5.11], [1.7, 8.75, 0.51], [0.58, 9.49, 6.04], [0.16, 7.23, 2.58], [0.04, 4.7, 4.07], [9.81, 4.54, 1.04], [4.2, 8.3, 2.05], [1.75, 3.98, 6.35], [4.0, 7.57, 9.26], [1.32, 7.13, 7.89], [1.96, 9.93, 3.09], [3.74, 5.81, 7.25], [0.72, 1.86, 4.28], [6.49, 7.51, 0.45]]}}, "density": {"method": "It's an input.", "g_per_cm3": 2.37}, "pressure": {"method": "The static pressure at that density, in r²SCAN+rVV10 by our DFT code.", "known_error": "It was within 1.5 GPa of VASP's in 19 films. It depends on the quench, and isn't a prediction of a deposited film's stress.", "gpa": -2.8}, "thermal_conductivity": {"method": "Calculated by the harmonic theory of Allen and Feldman, in r²SCAN+rVV10 without spin, by our plane-wave PAW DFT code. That relaxed the cell's atoms again at its volume, to 0.003 eV/Å, and found its force constants by perturbation theory, at 500 eV and the k-point (¼, ¼, ¼). They were interpolated to 4×4×4 wavevectors. The long-ranged forces of the Born charges are left out in this cell, where the filled and empty levels at that k-point, which may be a defect's, lie within 0.5 eV, and the levels there are smeared by 0.05 eV. A mode's diffusivity sums its couplings to the others by the heat flux, and we gave that sum's delta function a Gaussian's standard deviation of 2.3 meV, which is four spacings of the lower half of the modes. The modes have Bose–Einstein statistics, and the structure is frozen at every temperature. Anharmonicity, the long free paths of sound waves, any electrons' heat and a film's interfaces are left out.", "known_error": "It failed its check, and can read far too low. For 17 films of silicon nitride, silicon and carbon at room temperature, it gave a median 0.7 of the measured value, and 0.4 to 1.0 for eight in ten. It told them apart no better than one constant does. Hydrogenated silicon came out at a third of the measured value, and a bulk diamond-like carbon at under a tenth. Three carbon films read 0.8 to 1.5 at room temperature, and 0.4 to 0.9 at 100 K.", "cautions": ["Some of these results are doubtful; see the notes after them."], "at_300_k_w_per_m_k": 1.31, "along_x_y_and_z_at_300_k_w_per_m_k": [0.902, 1.32, 1.71], "by_temperature_w_per_m_k": {"100 K": 0.421, "150 K": 0.71, "200 K": 0.956, "250 K": 1.15, "300 K": 1.31, "400 K": 1.53, "500 K": 1.67, "600 K": 1.76}, "notes_on_the_results": {"cautions": ["In this cell, halving or doubling the Gaussian changes the value at 100 K by 17%."]}}, "notes_on_the_results": {"remarks": ["1 of the 6 melts ended with crystallites or stacked layers, and is left out."]}, "run_times": ["r²SCAN+rVV10 relaxation, perturbation theory and Allen–Feldman sums in our DFT code (107 atoms): 460 s on 16 vCPUs (AMD EPYC)."]}